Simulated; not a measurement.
{"title": "Selective deposition: RuO₄ [ruthenium tetroxide] on a layer of the inhibitor Si(nPr)Cl₃ [trichloro(propyl)silane] on bare Ru(0001)", "layer": {"each_molecule_binds_by": "Si(nPr)Cl₃ → SiC₃H₇Cl* + 2 Cl*", "molecules_in_the_full_cell": 2, "molecules_per_nm2": 1.3, "note": "The layer is taken as given here, whether or not it would form and last at a process's temperature."}, "notation": "A star marks what is bound to the surface, and an inhibitor's group is written as its formula in square brackets.", "series": [{"series": "Selective deposition: RuO₄ [ruthenium tetroxide] on a layer of Si(nPr)Cl₃ [trichloro(propyl)silane] on each surface", "what_changes": "the surface"}, {"series": "Selective deposition: each precursor on a layer of Si(nPr)Cl₃ [trichloro(propyl)silane] on bare Ru(0001)", "what_changes": "the precursor"}, {"series": "Selective deposition: RuO₄ [ruthenium tetroxide] on a layer of each inhibitor on bare Ru(0001)", "what_changes": "the inhibitor"}], "method": {"slab": "The slab was cut from the bulk crystal, with 4 atomic layers. The lowest 2 are held at the bulk's places. Its pattern was then repeated in a wider cell. Learned potentials proposed the layer's packing. For this record DFT relaxed all but the 50 held atoms of the slab's 128 (Ru₁₀₀Si₂C₆H₁₄Cl₆), in a periodic cell of 13.49 by 13.49 Å at 120° (1.57 nm²) that is 25 Å high. Those atoms and that height are the full layer's.", "dft": "Plane-wave PAW DFT, with a cutoff of 540 eV (around which the plane waves fade out), a 2×2 mesh of k-points shifted from Γ by 0.5 and 0.5 of a step, Gaussian smearing of 0.2 eV and a dipole correction. Each gas is one molecule in a box, at the same cutoff. Structures were converged on r²SCAN+rVV10's own forces, to 0.05 eV/Å, or at worst 0.1, unless a doubt says otherwise, by our optimiser, in which a learned potential only chooses the next point. Each energy is then a single point with a search for lower electronic states, magnetic ones included. The values in optB88-vdW and rev-vdW-DF2 are such single points on r²SCAN+rVV10's structures, and not those methods' own minima or saddles.", "search": "The structures were proposed by the potential PET-MAD (PET-MAD-S 1.6, learned from r²SCAN without spin), with D3(BJ) added. For binding, the whole precursor was dropped on the layer from up to 32 starts, and the lowest were briefly annealed with the layer. A reaction's own start counts as bound too, unless the potential's way in to it has a hump that would hinder it. A lower start behind such a hump is noted, or listed as a reaction if it binds by over 1.8 eV. Each search's energies count from the lowest, in DFT, of a few forms of the layer alone, among them any lower one that it had itself made. These reactions were searched, unless a note says otherwise: the sort that is fastest on the clean face and up to two others, at the roomiest places that the layer leaves, and the likeliest of a few sorts of attack on the inhibitor. For each, the precursor was lowered into the layer from up to 32 starts, held with its bonds half made, and annealed. The lowest structures were climbed to saddles, or scanned along those bonds. Where the top was low, the precursor was also drawn back out by stages, to look for a higher point on its way in. DFT then converged the best path's top and its products, but didn't follow the path between them. A saddle has a negative curvature in DFT along the reacting bonds, and may have soft unstable motions besides. Where none was reached, the top is a structure that springs held, without the springs' energy, which can lie above or below the true saddle. Where the way in has a top too, the values are for the one whose free energy at 500 K is estimated to be higher, and each rate takes whichever is higher by its own method and temperature. A second learned potential also annealed some of the best structures, and its structure is used where DFT found that clearly lower. A lower pose or path, or another reaction altogether, may exist.", "warnings": "The optimiser's points go through the program's interface for dynamics, which can warn of a trajectory's energy whenever the search jumps to an unrelated structure. A real change of electronic state at a given structure shows against its single point, and is then listed as a doubt.", "states": "All of these are r²SCAN+rVV10's, unless a key names another method. An atom's number is its place in the cell, and a bonded neighbour is any atom within about 1.3 times the sum of the covalent radii, which at a saddle can be a mere contact. Energies count from the surface before the step, with any arriving gas far away. Atoms' moments are Hirshfeld's. The dipole is the whole cell's, and is positive where its positive end is on top. The room above a site is the mean distance to the inhibitors' nearest heavy atom from points 1.5, 3 and 4.5 Å above it, each counted up to 6 Å. Positions are those of the precursor and the atoms that hold it, with the vacuum along +z.", "rates": "Rates are by transition-state theory, from each named method's energies on r²SCAN+rVV10's structures, with a value for each temperature. The spread is the range of the methods' logarithms. rev-vdW-DF2 and optB88-vdW are close kin, so their agreement shows little. Gases are ideal, with their translation, rigid rotation, symmetry number and spin. Vibrations from the clean face are r²SCAN+rVV10's harmonic ones for the same sort of state without the inhibitor, so they leave out any entropy that crowding takes. Estimated vibrations come from a rule of ours, which turns a gas's rigid motions into soft vibrations and is fitted to calculated ones, so their prefactors are only typical ones. On 919 calculated states, most of them outside that fit, it misses the free energy's thermal part by 12% on average (about 13-fold in a rate at 280 °C), and by far more with bulky ligands, so it's shifted to match a like calculated state where there is one. Every site is taken to cover 0.2 nm², to match the calculated one, to ignore its neighbours and to trap each molecule that strikes it while it's empty. Desorption follows from that by detailed balance. “At once” marks a constant over kT/h, about 10¹³ s⁻¹, where this theory fails and no spread is given. A reaction's rate is how fast an unreacted site is converted for good, if that were its only reaction. A product can fall back until its by-product leaves, or until a further step uses it up, which is assumed to take a second. Only the time that a site spends unreacted is counted, so a rate can exceed that step's. A reaction with no barrier, whose product lies below the bound molecule, is taken straight from the gas, with no wait as that molecule, so its rate is an upper limit. The rate includes the wait for a molecule, so it can't exceed the collisions, and methods that all reach that limit may still differ on the barrier. Tunnelling, other conformers and a weakly bound molecule's free gliding are left out, so the spread isn't the whole error. These are single steps on an ideal face, and not rates of growth."}, "known_errors": ["This method's transition states missed our check against measurements: r²SCAN+rVV10 put 18 of 19, mostly of small molecules on silicon and metals, lower against the gas than experiments do, and was off by 0.38 eV on average (76% of their mean size, or 3.7 decades in a rate at 250 °C), and rev-vdW-DF2 by 0.30 eV (59%). A second check judged r²SCAN+rVV10's mean errors by pass marks that we fixed beforehand. Its measurements are mostly of small molecules, and its desorptions mostly of weakly bound ones, near 200 K. The 55 free-energy barriers to desorption from metals were 22% off, mostly too high, which passes, but is no better than guessing one value for all (rev-vdW-DF2 was 30% off, mostly too low, and misses). Without Au and Ag r²SCAN+rVV10's error is 32%, which would miss. The 31 on bare oxides and graphite were 18% off, which passes (rev-vdW-DF2 was 29% off, and misses). The 20 prefactors of desorption were 1.5 decades off, mostly too high, which only just passes, but is no better than guessing one value for all. The 16 free-energy barriers to a first reaction on metals were 26% off, mostly too low, which misses (rev-vdW-DF2 was 26% off, mostly too low, and misses). The 14 free-energy barriers to a layer's decomposition on metals were 51% off, mostly too high, which misses, and is no better than guessing one value for all (rev-vdW-DF2 was 50% off, and misses). The worst was four times too high, in a perfect layer that left its fragments no free site, and 3 more layers gave no value. The 10 chances that a precursor reacts at a collision were 4.2 decades off, too high in 8, which misses, and is no better than guessing one value for all (rev-vdW-DF2 was 4.0 decades off, too high in 8, and misses). About half of those references are our estimates from the dose that saturates a face, whereas the calculation is for its best site. The 12 chances that H₂ or CH₄ reacts at a collision with a metal were 1.6 decades off, too high in 12, which passes (rev-vdW-DF2 was 1.0 decades off, too high in 10, and passes). The 43 full layers' densities were 27% off, which misses. On metals the outcome was right for 42 of 43 molecules that react on heating, and 18 of 27 that leave whole, which misses. Another 5 of its slowest cases hadn't ended. No rate was checked for a precursor of Mo, Ru or Hf, on a native oxide, or for any precursor on a layer.", "The layer is one packing in a small periodic cell, on an ideal slab, and a missing molecule repeats in every cell. A real layer has a range of gaps, and boundaries and dirt, and can spread aside to make room. A co-reactant can also change it, as by hydrolysing a silane's remaining ligands. So these numbers don't say whether a real film grows. No barrier in a layer has been checked against a measurement.", "Forty cases on layers were searched again, from another seed and with twice the effort. In r²SCAN+rVV10, 76 bound states moved by 0.06 eV on average (5% of the binding), and three were lower by 0.2 to 0.9 eV. 126 reactions' tops moved by 0.15 eV (13% of their mean distance from the gas's level): 12 were lower by 0.2 to 1.3 eV, and 14 higher by 0.2 to 1.0. So the fastest rate at 250 °C moved over a hundredfold on 17 of 75 faces. Both searches share their potentials and their rules for sites, and can miss the same path.", "Outside the rates, energies are electronic ones, extrapolated to no smearing, with no zero-point, thermal or entropy terms and no spin–orbit coupling. They hold for this slab and coverage, and the slab's size wasn't varied for this case.", "These are calculated steps on ideal slabs, and no forecast of whether or where a film grows, even where the methods agree. A rule that we built on such steps called 22 of 50 published cases of selective deposition rightly (44%), where always saying “no selectivity” gets 25."], "on_the_full_layer": {"the_layer_alone": {"room_above_the_roomiest_site_Å": 3.5, "work_function_eV": 4.51, "dipole_e_Å": 0.55}, "binding": {"value": {"quantity": "adsorption energy of the whole precursor, which is negative where it binds", "eV": {"r²SCAN+rVV10": -4.7, "optB88-vdW": -4.16, "rev-vdW-DF2": -4.09}, "agreement": "The slab's 3 methods with dispersion agree on the sign, and span 0.61 eV, or 13% of r²SCAN+rVV10's value."}, "held_by": "bonding of its O to the face's Ru and bonding of its Ru to the face's Ru", "shortest_distances_Å": {"its O to the face's Ru": 1.91, "its Ru to the face's Ru": 2.58}, "height_of_its_Ru_above_the_undisturbed_layer's_highest_heavy_atom_Å": -3.3, "bader_charge_of_the_bound_molecule_e": -1.67}, "reactions": [{"sort": "scission of its Ru–O bond", "equation": "RuO₄ → RuO₃* + O*, where the product has changes beyond this equation (1 more O parted from the Ru)"}, {"sort": "the reaction of a pose as DFT relaxed it", "equation": "RuO₄ → its products* (Ru–O parted)", "outcome": "A pose that the learned potential had reached from the gas, with springs keeping the precursor whole, reacted as DFT relaxed it. No barrier before that pose was searched for.", "values": [{"quantity": "reaction energy with all the products on the surface, from the layer and the gas apart", "eV": {"r²SCAN+rVV10": -5.69, "optB88-vdW": -5.02, "rev-vdW-DF2": -4.99}, "agreement": "The slab's 3 methods with dispersion agree on the sign, and span 0.70 eV, or 12% of r²SCAN+rVV10's value."}], "states": [{"state": "the products on the surface", "energy_eV": -5.69, "height_of_its_Ru_above_the_undisturbed_layer's_highest_heavy_atom_Å": -3.4, "bonded_neighbours_Å": {"Ru129": "O131 1.68, O130 1.82, O133 1.82, Ru78 2.61, Ru83 2.66, Ru79 2.90"}, "bader_charges_e": {"Ru129": 1.48}, "work_function_eV": 4.73, "dipole_e_Å": 0.34}], "positions_Å": {"the products on the surface": "Ru78 6.76 0.82 12.39; Ru79 4.00 0.79 12.36; Ru83 5.42 3.20 12.38; Ru98 8.11 -1.59 12.40; Ru99 5.34 -1.61 12.34; Ru129 5.63 1.71 14.58; O130 4.10 0.77 14.33; O131 6.80 1.33 15.73; O132 6.66 -0.82 13.55; O133 5.23 3.47 14.32"}}], "not_searched": ["No further reaction was searched, since in the learned potential the precursor reacts freely with the face itself."], "note_on_the_rates": "The bound precursor hardly leaves at these temperatures, so its metal is taken up however slowly it then reacts.", "rates": {"celsius": [150, 250, 350], "gas_pressure_Pa": 10, "log10_collisions_with_a_site_per_second": [4.3, 4.3, 4.2], "the_whole_molecule": {"vibrations": "estimated", "entropy_of_adsorption_J_per_mol_K_at_250_C_and_1_bar": -185, "desorption": {"log10_prefactor_per_second_at_250_C": 17.7, "arrhenius_activation_energy_eV_at_250_C": {"r²SCAN+rVV10": 4.68, "rev-vdW-DF2": 4.08, "optB88-vdW": 4.15}, "log10_rate_constant_per_second": {"r²SCAN+rVV10": [-38.0, -27.4, -20.1], "rev-vdW-DF2": [-30.9, -21.5, -15.3], "optB88-vdW": [-31.7, -22.2, -15.8], "spread": [7.1, 5.9, 4.8]}}, "log10_share_of_sites_taken_if_it_did_not_react": {"r²SCAN+rVV10": [0.0, 0.0, 0.0], "rev-vdW-DF2": [0.0, 0.0, 0.0], "optB88-vdW": [0.0, 0.0, 0.0], "spread": [0.0, 0.0, 0.0]}}, "reactions": [{"equation": "RuO₄ → RuO₃* + O*, where the product has changes beyond this equation (1 more O parted from the Ru)"}, {"equation": "RuO₄ → its products* (Ru–O parted)", "note": "No barrier was found on the path to its product, so its rate is an upper limit.", "vibrations": "estimated", "log10_chance_that_a_colliding_molecule_reacts_before_it_leaves": {"r²SCAN+rVV10": [0.0, 0.0, 0.0], "rev-vdW-DF2": [0.0, 0.0, 0.0], "optB88-vdW": [0.0, 0.0, 0.0], "spread": [0.0, 0.0, 0.0]}, "log10_rate_per_site_per_second_if_it_were_the_only_reaction": {"r²SCAN+rVV10": [4.3, 4.3, 4.2], "rev-vdW-DF2": [4.3, 4.3, 4.2], "optB88-vdW": [4.3, 4.3, 4.2], "spread": [0.0, 0.0, 0.0]}}]}}, "on_the_layer_with_one_molecule_missing": {"the_layer_alone": {"room_above_the_roomiest_site_Å": 5.2, "work_function_eV": 4.69, "dipole_e_Å": 0.42}, "binding": {"value": {"quantity": "adsorption energy of the whole precursor, which is negative where it binds", "eV": {"r²SCAN+rVV10": -4.78, "optB88-vdW": -4.24, "rev-vdW-DF2": -4.19}, "agreement": "The slab's 3 methods with dispersion agree on the sign, and span 0.59 eV, or 12% of r²SCAN+rVV10's value."}, "held_by": "bonding of its O to the face's Ru and bonding of its Ru to the face's Ru", "shortest_distances_Å": {"its O to the face's Ru": 1.9, "its Ru to the face's Ru": 2.55}, "height_of_its_Ru_above_the_undisturbed_layer's_highest_heavy_atom_Å": -1.1, "bader_charge_of_the_bound_molecule_e": -1.56}, "reactions": [{"sort": "scission of its Ru–O bond", "equation": "RuO₄ → RuO₃* + O*"}, {"sort": "the reaction of a pose as DFT relaxed it", "equation": "RuO₄ → its products* (Ru–O parted)", "outcome": "A pose that the learned potential had reached from the gas, with springs keeping the precursor whole, reacted as DFT relaxed it. No barrier before that pose was searched for.", "doubts": ["Some of these results are doubtful; see the notes after them."], "values": [{"quantity": "reaction energy with all the products on the surface, from the layer and the gas apart", "eV": {"r²SCAN+rVV10": -6.11, "optB88-vdW": -5.39, "rev-vdW-DF2": -5.38}, "agreement": "The slab's 3 methods with dispersion agree on the sign, and span 0.73 eV, or 12% of r²SCAN+rVV10's value."}], "states": [{"state": "the products on the surface", "energy_eV": -6.11, "height_of_its_Ru_above_the_undisturbed_layer's_highest_heavy_atom_Å": -1.3, "bonded_neighbours_Å": {"Ru115": "O119 1.67, O116 1.85, O117 2.01, Ru88 2.47, Ru84 2.68, Ru83 2.85"}, "bader_charges_e": {"Ru115": 1.34}, "work_function_eV": 4.97, "dipole_e_Å": 0.15}], "positions_Å": {"the products on the surface": "Ru79 4.13 0.70 12.37; Ru80 1.32 0.76 12.35; Ru83 5.47 3.07 12.35; Ru84 2.71 3.18 12.42; Ru87 6.73 5.43 12.35; Ru88 4.02 5.49 12.34; Ru115 4.03 4.27 14.49; O116 5.37 3.01 14.29; O117 5.26 5.74 13.88; O118 2.71 1.50 13.51; O119 2.92 4.39 15.74"}, "notes_on_the_results": {"doubts": ["The search moved inhibitors by up to 1.6 Å across the face, and the energies include that. No barrier to those moves was calculated, so the layer may block more than this shows."]}}], "not_searched": ["No further reaction was searched, since in the learned potential the precursor reacts freely with the face itself."], "note_on_the_rates": "The bound precursor hardly leaves at these temperatures, so its metal is taken up however slowly it then reacts.", "rates": {"celsius": [150, 250, 350], "gas_pressure_Pa": 10, "log10_collisions_with_a_site_per_second": [4.3, 4.3, 4.2], "the_whole_molecule": {"vibrations": "estimated", "entropy_of_adsorption_J_per_mol_K_at_250_C_and_1_bar": -185, "desorption": {"log10_prefactor_per_second_at_250_C": 17.7, "arrhenius_activation_energy_eV_at_250_C": {"r²SCAN+rVV10": 4.77, "rev-vdW-DF2": 4.17, "optB88-vdW": 4.22}, "log10_rate_constant_per_second": {"r²SCAN+rVV10": [-39.1, -28.2, -20.8], "rev-vdW-DF2": [-31.9, -22.4, -16.0], "optB88-vdW": [-32.6, -22.9, -16.4], "spread": [7.2, 5.8, 4.8]}}, "log10_share_of_sites_taken_if_it_did_not_react": {"r²SCAN+rVV10": [0.0, 0.0, 0.0], "rev-vdW-DF2": [0.0, 0.0, 0.0], "optB88-vdW": [0.0, 0.0, 0.0], "spread": [0.0, 0.0, 0.0]}}, "reactions": [{"equation": "RuO₄ → RuO₃* + O*"}, {"equation": "RuO₄ → its products* (Ru–O parted)", "note": "No barrier was found on the path to its product, so its rate is an upper limit.", "vibrations": "estimated", "log10_chance_that_a_colliding_molecule_reacts_before_it_leaves": {"r²SCAN+rVV10": [0.0, 0.0, 0.0], "rev-vdW-DF2": [0.0, 0.0, 0.0], "optB88-vdW": [0.0, 0.0, 0.0], "spread": [0.0, 0.0, 0.0]}, "log10_rate_per_site_per_second_if_it_were_the_only_reaction": {"r²SCAN+rVV10": [4.3, 4.3, 4.2], "rev-vdW-DF2": [4.3, 4.3, 4.2], "optB88-vdW": [4.3, 4.3, 4.2], "spread": [0.0, 0.0, 0.0]}}]}}, "run_times": ["annealing of the layer with the learned potential PET-MAD and D3(BJ), 2 runs (114 to 128 atoms): 208 to 460 s each on 16 vCPUs (AMD EPYC, Intel Xeon).", "search for the precursor's poses on the layer with the learned potential PET-MAD and D3(BJ), 2 runs (119 to 133 atoms): 692 to 780 s each on 16 vCPUs (AMD EPYC).", "search for the precursor's reaction in the layer with the learned potential PET-MAD and D3(BJ), 2 runs (119 to 133 atoms): 1,883 to 3,058 s each on 16 vCPUs (AMD EPYC, Intel Xeon).", "r²SCAN+rVV10 relaxation of a molecule in the DFT code, with the learned potential PET-MAD choosing the steps (5 atoms): 27 s on 8 vCPUs (AMD EPYC).", "r²SCAN+rVV10 single point of a molecule in the DFT code, with a search for lower electronic states (5 atoms): 35 s on 8 vCPUs (AMD EPYC).", "r²SCAN+rVV10 relaxation, with the learned potential PET-MAD choosing the steps, 10 runs (114 to 133 atoms): 99 to 1,262 s each on 16 vCPUs (AMD EPYC, Intel Xeon).", "anneals by molecular dynamics, and relaxations with a learned potential, and not DFT, 4 runs (119 to 133 atoms): 110 to 233 s each on one shared H100.", "r²SCAN+rVV10 single point, with a search for lower electronic states, 10 runs (114 to 133 atoms): 2,433 to 7,651 s each on 16 vCPUs (AMD EPYC, Intel Xeon).", "r²SCAN+rVV10 search for a saddle in the DFT code, with the learned potential PET-MAD choosing the steps, 4 runs (119 to 133 atoms): 1,799 to 9,578 s each on 16 vCPUs (AMD EPYC, Intel Xeon).", "r²SCAN+rVV10 search for a saddle in the DFT code, with the learned potential PET-MAD choosing the steps, 2 runs (119 to 133 atoms): 4,959 to 13,157 s each on 32 vCPUs (AMD EPYC, Intel Xeon).", "r²SCAN+rVV10 single point, with a search for lower electronic states, 3 runs (119 to 133 atoms): 511 to 2,334 s each on 32 vCPUs (AMD EPYC, Intel Xeon).", "rev-vdW-DF2 single point, with a search for lower electronic states, 7 runs (114 to 133 atoms): 714 to 1,880 s each on 16 vCPUs (AMD EPYC, Intel Xeon).", "optB88-vdW single point, with a search for lower electronic states, 7 runs (114 to 133 atoms): 837 to 2,100 s each on 16 vCPUs (AMD EPYC, Intel Xeon).", "rev-vdW-DF2 single point of a molecule in the DFT code, with a search for lower electronic states (5 atoms): 14 s on 8 vCPUs (AMD EPYC).", "optB88-vdW single point of a molecule in the DFT code, with a search for lower electronic states (5 atoms): 13 s on 8 vCPUs (AMD EPYC).", "rev-vdW-DF2 single point, with a search for lower electronic states, 3 runs (119 to 133 atoms): 299 to 1,586 s each on 32 vCPUs (AMD EPYC, Intel Xeon).", "optB88-vdW single point, with a search for lower electronic states, 3 runs (119 to 133 atoms): 349 to 1,209 s each on 32 vCPUs (AMD EPYC, Intel Xeon).", "r²SCAN+rVV10 relaxation, with the learned potential PET-MAD choosing the steps (119 atoms): 1,053 s on 32 vCPUs (Intel Xeon)."]}